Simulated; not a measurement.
{"material": "amorphous SiO₂ on InSb", "family": "amorphous insulators on silicon, germanium and other cubic channels", "design": {"channel": "InSb", "host": "Si", "guest": null, "share": 0.1, "nitrogen": 0}, "what": "one periodic stack of amorphous SiO₂ and InSb(001), with two interfaces", "formula": "In48O146Sb40Si67", "method": "A stack is periodic, with two abrupt interfaces on InSb(001), and has no native oxide, interlayer, hydrogen or fixed charge. Both of the channel's faces end in In. The insulator has just enough extra anions to take the electrons of the faces' cut bonds. The insulator was melted and quenched between the faces by the learned potential PET-MAD, with every mass set to 25 u, under restraints that keep the channel whole, its back bonds free of anions, the anions apart and the film unpolarised. Then r²SCAN relaxed it for up to about eight steps at one k-point, with the channel's inner planes held, and lined up the two sides by the potentials at their atoms. The insulator's edges are medians over 6 cells of the glass alone, which PET-MAD quenched and r²SCAN relaxed. They are from PBE0 with 1/ε∞ of exact exchange, in one snapshot of PET-MAD's zero-point and 300 K vibrations. The channel's edges are HSE06's at r²SCAN's lattice, with the valence edge raised as spin–orbit coupling raises r²SCAN's. The code is our DFT code, but for the channel's lattice and spin–orbit shift and the glass's ε∞, which are VASP's.", "check_against_measurements": {"summary": "This method failed its check, against internal photoemission from one group on 12 channels and photoemission from seven groups on silicon. Between channels, a change in the insulator's conduction edge over the channel's valence edge was 0.68 eV off (root mean square), where 0.5 was allowed and predicting no change gives 0.70. A change of insulator was 0.69 eV off for electrons, against 0.64, and 0.87 for holes, against 0.92. Without silica, both were about twice as far off as predicting no change. Against internal photoemission, the conduction edges of insulators other than silica lay 0.5 eV too low on silicon, on average, and 0.5 eV too high on germanium. Barriers for holes were 0.7 eV too high on average, and Al₂O₃'s and HfO₂'s on silicon 0.9 to 2.3 eV too high. Nine of the alloy channels weren't compared, SiGe among them. The channel's gap, which the barrier for electrons subtracts, is unchecked, as are the density, the permittivity and the bonds.", "properties": {}}, "caveats": ["The potential feels no long-range field, and it sets where the ions near the interface end up, and so the interface's dipole. Melting eight pairs again in r²SCAN moved their mean barriers by up to 0.7 eV, and the standard errors leave that out.", "A stack has a gap if r²SCAN gives it over 0.3 eV at its one k-point. The others are averaged in, and the mean is unsound if they are the majority.", "By our own rule, a cell is partly crystallised if its cations' strongest Bragg peak is over half a perfect crystal's. Glassy ones have 0.15 to 0.4 of it, and some lie between.", "The hybrid's gaps of these glasses can miss those of real films by about 2 eV either way. Silica's is 9.9 eV against a measured 8.9 (Afanas'ev and Stesmans, 2000)."], "caution": "Some of these results are doubtful; see the notes after them.", "this_stack": {"electron_barrier_ev": 4.832, "hole_barrier_ev": 4.981, "r2scan_gap_at_one_k_point_ev": 0.641}, "mean_of_all_stacks": {"electron_barrier_ev": 4.826, "hole_barrier_ev": 4.987, "percent_with_a_gap": 70.0}, "partly_crystallised": false, "strongest_bragg_peak_of_the_cations": 0.156, "mean_atom_of_the_channel_faces": {"bonds_to_insulator_anions": 2.188, "bonds_to_insulator_cations": 0.125, "bonds_along_the_face": 0.0, "share_with_under_four_bonds": 0.062}, "largest_force_left_ev_angstrom": 0.16, "quench_ps": 13.8, "structure_from_learned_potential": {"lattice_angstrom": [[13.113, 0.0, 0.0], [0.0, 13.113, 0.0], [0.0, 0.0, 36.001]], "sites_fractional": [["In", 0.9937, 0.0021, 0.4386], ["In", 0.2676, 0.2686, 0.4513], ["In", 0.9235, 0.4338, 0.4447], ["In", 0.3045, 0.7966, 0.4532], ["In", 0.5503, 0.9679, 0.4681], ["In", 0.7874, 0.2237, 0.4644], ["In", 0.4754, 0.4886, 0.4573], ["In", 0.7952, 0.7775, 0.4594], ["Sb", 0.1195, 0.3806, 0.4114], ["Sb", 0.3966, 0.1227, 0.4153], ["Sb", 0.1482, 0.8857, 0.4074], ["Sb", 0.3721, 0.6278, 0.4106], ["Sb", 0.6378, 0.3977, 0.4132], ["Sb", 0.8654, 0.1305, 0.4012], ["Sb", 0.6427, 0.8657, 0.4109], ["Sb", 0.8882, 0.63, 0.4128], ["In", 0.0075, 0.2552, 0.3626], ["In", 0.269, 0.0225, 0.3633], ["In", 0.0129, 0.7546, 0.3649], ["In", 0.2442, 0.4983, 0.3637], ["In", 0.5041, 0.2502, 0.3666], ["In", 0.7439, 0.9961, 0.3614], ["In", 0.5024, 0.7502, 0.3644], ["In", 0.7578, 0.5169, 0.3634], ["Sb", 0.125, 0.125, 0.3187], ["Sb", 0.375, 0.375, 0.3187], ["Sb", 0.125, 0.625, 0.3187], ["Sb", 0.375, 0.875, 0.3187], ["Sb", 0.625, 0.125, 0.3187], ["Sb", 0.875, 0.375, 0.3187], ["Sb", 0.625, 0.625, 0.3187], ["Sb", 0.875, 0.875, 0.3187], ["In", 0.0, 0.0, 0.2732], ["In", 0.25, 0.25, 0.2732], ["In", 0.0, 0.5, 0.2732], ["In", 0.25, 0.75, 0.2732], ["In", 0.5, 0.0, 0.2732], ["In", 0.75, 0.25, 0.2732], ["In", 0.5, 0.5, 0.2732], ["In", 0.75, 0.75, 0.2732], ["Sb", 0.125, 0.375, 0.2277], ["Sb", 0.375, 0.125, 0.2277], ["Sb", 0.125, 0.875, 0.2277], ["Sb", 0.375, 0.625, 0.2277], ["Sb", 0.625, 0.375, 0.2277], ["Sb", 0.875, 0.125, 0.2277], ["Sb", 0.625, 0.875, 0.2277], ["Sb", 0.875, 0.625, 0.2277], ["In", 0.0, 0.25, 0.1821], ["In", 0.25, 0.0, 0.1821], ["In", 0.0, 0.75, 0.1821], ["In", 0.25, 0.5, 0.1821], ["In", 0.5, 0.25, 0.1821], ["In", 0.75, 0.0, 0.1821], ["In", 0.5, 0.75, 0.1821], ["In", 0.75, 0.5, 0.1821], ["Sb", 0.125, 0.125, 0.1366], ["Sb", 0.375, 0.375, 0.1366], ["Sb", 0.125, 0.625, 0.1366], ["Sb", 0.375, 0.875, 0.1366], ["Sb", 0.625, 0.125, 0.1366], ["Sb", 0.875, 0.375, 0.1366], ["Sb", 0.625, 0.625, 0.1366], ["Sb", 0.875, 0.875, 0.1366], ["In", 0.9961, 1.0, 0.0922], ["In", 0.2536, 0.2505, 0.0924], ["In", 0.0019, 0.495, 0.0928], ["In", 0.2634, 0.7384, 0.0925], ["In", 0.5128, 0.9849, 0.091], ["In", 0.747, 0.2528, 0.0915], ["In", 0.5027, 0.4963, 0.0901], ["In", 0.7494, 0.7519, 0.0922], ["Sb", 0.1222, 0.369, 0.0476], ["Sb", 0.3946, 0.1341, 0.0501], ["Sb", 0.1257, 0.8626, 0.0543], ["Sb", 0.384, 0.6207, 0.0432], ["Sb", 0.6382, 0.3831, 0.0426], ["Sb", 0.8763, 0.1314, 0.0484], ["Sb", 0.6569, 0.8896, 0.0451], ["Sb", 0.8808, 0.622, 0.0489], ["In", 0.0062, 0.2398, 0.0003], ["In", 0.2263, 0.0301, 0.0248], ["In", 0.035, 0.7179, 0.0066], ["In", 0.2406, 0.4931, 0.0038], ["In", 0.5406, 0.233, 0.0005], ["In", 0.8052, 0.052, 0.9813], ["In", 0.5461, 0.7365, 0.0094], ["In", 0.7519, 0.5279, 0.9967], ["O", 0.9828, 0.8995, 0.6219], ["Si", 0.1797, 0.1528, 0.6126], ["O", 0.5293, 0.1433, 0.8612], ["O", 0.4477, 0.8337, 0.4835], ["Si", 0.9701, 0.288, 0.6837], ["Si", 0.8089, 0.4497, 0.5692], ["O", 0.985, 0.6556, 0.7776], ["O", 0.5626, 0.8325, 0.9659], ["O", 0.2498, 0.8095, 0.7236], ["O", 0.6647, 0.126, 0.9774], ["O", 0.1003, 0.5099, 0.7351], ["O", 0.7113, 0.0925, 0.8355], ["O", 0.9259, 0.8426, 0.9004], ["Si", 0.0858, 0.5871, 0.771], ["O", 0.2125, 0.4196, 0.6819], ["O", 0.7981, 0.6154, 0.7746], ["O", 0.3976, 0.9487, 0.9573], ["O", 0.5843, 0.8349, 0.6164], ["O", 0.1383, 0.7097, 0.9166], ["O", 0.2225, 0.7126, 0.8511], ["O", 0.9049, 0.6235, 0.7149], ["O", 0.8583, 0.3182, 0.8278], ["O", 0.2551, 0.6071, 0.7007], ["O", 0.8261, 0.1052, 0.5103], ["O", 0.7584, 0.6308, 0.8947], ["O", 0.5166, 0.2311, 0.7173], ["O", 0.4699, 0.8497, 0.9017], ["O", 0.3144, 0.1141, 0.5389], ["O", 0.6479, 0.14, 0.7693], ["O", 0.3232, 0.9482, 0.7698], ["O", 0.9873, 0.3506, 0.645], ["Si", 0.6814, 0.7599, 0.6099], ["O", 0.8787, 0.3527, 0.7047], ["Si", 0.1964, 0.2967, 0.6824], ["O", 0.3814, 0.2629, 0.8458], ["O", 0.0189, 0.0828, 0.4858], ["Si", 0.2598, 0.8446, 0.7671], ["Si", 0.2156, 0.4972, 0.7165], ["Si", 0.9709, 0.1268, 0.7845], ["Si", 0.9805, 0.884, 0.5145], ["O", 0.6632, 0.1928, 0.4968], ["Si", 0.5145, 0.7467, 0.8832], ["O", 0.4278, 0.9374, 0.5461], ["O", 0.8546, 0.8016, 0.75], ["O", 0.6116, 0.6067, 0.9789], ["Si", 0.9682, 0.2832, 0.8432], ["Si", 0.3495, 0.382, 0.8462], ["O", 0.7772, 0.5538, 0.5481], ["O", 0.3925, 0.915, 0.6242], ["O", 0.6623, 0.9861, 0.5079], ["Si", 0.6558, 0.3484, 0.6196], ["O", 0.6843, 0.4394, 0.7114], ["O", 0.0558, 0.3844, 0.5313], ["Si", 0.5827, 0.5066, 0.7216], ["Si", 0.754, 0.5133, 0.9094], ["Si", 0.418, 0.1452, 0.8425], ["Si", 0.0995, 0.4819, 0.5534], ["O", 0.522, 0.6571, 0.9139], ["O", 0.2151, 0.4935, 0.5388], ["Si", 0.0826, 0.933, 0.8156], ["Si", 0.883, 0.6803, 0.7539], ["O", 0.8181, 0.4983, 0.947], ["O", 0.0066, 0.1219, 0.7417], ["Si", 0.2713, 0.9714, 0.8631], ["O", 0.9484, 0.9787, 0.5418], ["O", 0.0191, 0.2175, 0.8097], ["Si", 0.7561, 0.347, 0.6961], ["O", 0.4572, 0.0703, 0.4922], ["Si", 0.3281, 0.7619, 0.8349], ["O", 0.0932, 0.0974, 0.9976], ["O", 0.8634, 0.3709, 0.5416], ["O", 0.7147, 0.446, 0.8044], ["O", 0.4056, 0.4385, 0.8108], ["Si", 0.5152, 0.9268, 0.6338], ["O", 0.5644, 0.036, 0.6212], ["O", 0.0821, 0.1031, 0.9227], ["O", 0.9411, 0.7516, 0.9648], ["Si", 0.6487, 0.1725, 0.861], ["O", 0.721, 0.6867, 0.4961], ["O", 0.6707, 0.6268, 0.8276], ["O", 0.4911, 0.6046, 0.6066], ["Si", 0.3936, 0.4126, 0.7664], ["O", 0.3694, 0.4402, 0.8861], ["O", 0.2769, 0.7897, 0.9593], ["O", 0.7177, 0.2443, 0.7156], ["O", 0.3526, 0.42, 0.4859], ["Si", 0.4788, 0.6108, 0.5615], ["Si", 0.2777, 0.9544, 0.6151], ["O", 0.1874, 0.2428, 0.6427], ["O", 0.8849, 0.4788, 0.6029], ["O", 0.3823, 0.2895, 0.7646], ["O", 0.0033, 0.8563, 0.8344], ["O", 0.2898, 0.462, 0.7501], ["Si", 0.425, 0.062, 0.5347], ["O", 0.3368, 0.0754, 0.8655], ["O", 0.4315, 0.0922, 0.802], ["O", 0.2494, 0.9245, 0.9038], ["O", 0.8191, 0.9145, 0.9579], ["O", 0.6352, 0.489, 0.9199], ["O", 0.494, 0.1262, 0.5634], ["O", 0.0813, 0.0783, 0.6186], ["O", 0.201, 0.2421, 0.5005], ["O", 0.7101, 0.3864, 0.5821], ["O", 0.741, 0.3355, 0.6517], ["O", 0.2364, 0.9151, 0.5744], ["Si", 0.6029, 0.1249, 0.9372], ["Si", 0.5881, 0.9556, 0.7131], ["O", 0.1319, 0.7463, 0.5634], ["O", 0.5222, 0.9141, 0.6785], ["O", 0.6297, 0.7728, 0.8696], ["Si", 0.7406, 0.0836, 0.7919], ["O", 0.1612, 0.9871, 0.8443], ["O", 0.8483, 0.1402, 0.7853], ["O", 0.0009, 0.5547, 0.656], ["O", 0.0331, 0.2887, 0.9474], ["Si", 0.6978, 0.5632, 0.7905], ["O", 0.3349, 0.883, 0.8431], ["O", 0.6659, 0.6517, 0.6329], ["Si", 0.1299, 0.6619, 0.8751], ["O", 0.9578, 0.2162, 0.8811], ["O", 0.9284, 0.1699, 0.6796], ["O", 0.5484, 0.5698, 0.684], ["O", 0.921, 0.8855, 0.4745], ["Si", 0.1916, 0.7021, 0.7179], ["Si", 0.0926, 0.031, 0.9586], ["O", 0.0128, 0.683, 0.8637], ["O", 0.6806, 0.1615, 0.9045], ["O", 0.3258, 0.3247, 0.5493], ["O", 0.2763, 0.4225, 0.955], ["Si", 0.0696, 0.9712, 0.6415], ["O", 0.6902, 0.7322, 0.5664], ["Si", 0.3948, 0.2209, 0.7274], ["O", 0.228, 0.3864, 0.8393], ["O", 0.174, 0.2091, 0.5731], ["Si", 0.9401, 0.7838, 0.8615], ["Si", 0.9551, 0.0698, 0.7054], ["O", 0.2846, 0.8075, 0.5175], ["O", 0.5714, 0.0083, 0.9283], ["O", 0.1069, 0.5227, 0.8076], ["O", 0.782, 0.4389, 0.8754], ["O", 0.442, 0.7278, 0.5506], ["Si", 0.0175, 0.699, 0.5582], ["Si", 0.4162, 0.0241, 0.7647], ["O", 0.0846, 0.2823, 0.7025], ["O", 0.7883, 0.8191, 0.6189], ["Si", 0.5064, 0.9091, 0.9391], ["Si", 0.7951, 0.9089, 0.7415], ["Si", 0.6241, 0.1728, 0.7262], ["Si", 0.7019, 0.0959, 0.5213], ["O", 0.5862, 0.446, 0.6314], ["Si", 0.1286, 0.4562, 0.8441], ["O", 0.1064, 0.8886, 0.5138], ["O", 0.1487, 0.8727, 0.7847], ["O", 0.1664, 0.6338, 0.9836], ["O", 0.0078, 0.0198, 0.8008], ["O", 0.9314, 0.3035, 0.4805], ["Si", 0.9098, 0.7989, 0.6238], ["O", 0.3779, 0.1011, 0.7329], ["O", 0.5174, 0.9634, 0.7506], ["Si", 0.7537, 0.3744, 0.8385], ["O", 0.9728, 0.1977, 0.5428], ["Si", 0.9908, 0.1928, 0.9236], ["O", 0.3022, 0.2539, 0.7002], ["Si", 0.9225, 0.8595, 0.9449], ["O", 0.0195, 0.9337, 0.9578], ["O", 0.4579, 0.4967, 0.9499], ["O", 0.5093, 0.201, 0.9466], ["O", 0.6884, 0.8846, 0.7199], ["O", 0.904, 0.1449, 0.9509], ["O", 0.6902, 0.1098, 0.5665], ["O", 0.9538, 0.7697, 0.5292], ["Si", 0.557, 0.5649, 0.9402], ["Si", 0.7241, 0.6979, 0.8588], ["O", 0.6273, 0.069, 0.7024], ["O", 0.3059, 0.6052, 0.9287], ["O", 0.0872, 0.4674, 0.5979], ["Si", 0.2238, 0.6822, 0.9468], ["O", 0.2093, 0.9828, 0.9671], ["Si", 0.2879, 0.9065, 0.945], ["O", 0.5982, 0.2394, 0.6128], ["Si", 0.9898, 0.4628, 0.6262], ["Si", 0.1869, 0.8425, 0.5437], ["O", 0.9535, 0.7105, 0.5959], ["O", 0.4861, 0.4439, 0.7386], ["Si", 0.3241, 0.4375, 0.5301], ["Si", 0.9808, 0.654, 0.6815], ["O", 0.759, 0.9652, 0.7799], ["Si", 0.255, 0.2229, 0.5395], ["O", 0.4309, 0.7114, 0.8522], ["O", 0.0358, 0.9981, 0.6835], ["O", 0.9194, 0.7477, 0.6636], ["O", 0.8271, 0.756, 0.8454], ["Si", 0.3489, 0.486, 0.9277], ["Si", 0.9468, 0.0913, 0.5212], ["Si", 0.4094, 0.8275, 0.5266], ["O", 0.582, 0.5885, 0.5375], ["O", 0.1838, 0.9186, 0.6424], ["O", 0.7669, 0.3718, 0.4425], ["O", 0.4036, 0.5207, 0.5474], ["O", 0.0345, 0.3826, 0.8532], ["O", 0.1456, 0.5392, 0.8771], ["O", 0.1709, 0.6717, 0.7614], ["Si", 0.9596, 0.3107, 0.5248], ["O", 0.2794, 0.0782, 0.616], ["O", 0.6144, 0.5747, 0.7576], ["Si", 0.5732, 0.5682, 0.639], ["O", 0.6675, 0.2889, 0.8472], ["Si", 0.6959, 0.6418, 0.5359], ["Si", 0.5886, 0.1283, 0.5919], ["O", 0.0856, 0.7085, 0.6953], ["O", 0.8633, 0.992, 0.718], ["O", 0.0319, 0.5837, 0.5433], ["O", 0.3249, 0.7589, 0.7902]]}, "structure_after_r2scan": {"lattice_angstrom": [[13.113, 0.0, 0.0], [0.0, 13.113, 0.0], [0.0, 0.0, 36.001]], "sites_fractional": [["In", 0.9907, 0.9923, 0.44], ["In", 0.2686, 0.2828, 0.4542], ["In", 0.9146, 0.4212, 0.4403], ["In", 0.3023, 0.7693, 0.449], ["In", 0.5276, 0.9584, 0.4664], ["In", 0.7678, 0.2182, 0.46], ["In", 0.4994, 0.4657, 0.4802], ["In", 0.7759, 0.7634, 0.4585], ["Sb", 0.1141, 0.3764, 0.4101], ["Sb", 0.3997, 0.1396, 0.415], ["Sb", 0.1511, 0.8837, 0.4083], ["Sb", 0.3929, 0.5988, 0.4142], ["Sb", 0.6284, 0.4147, 0.4078], ["Sb", 0.8644, 0.121, 0.4006], ["Sb", 0.6306, 0.8599, 0.4101], ["Sb", 0.887, 0.6267, 0.4134], ["In", 0.0034, 0.2505, 0.3621], ["In", 0.2733, 0.0272, 0.3648], ["In", 0.0128, 0.7546, 0.3657], ["In", 0.2477, 0.503, 0.3654], ["In", 0.5139, 0.2624, 0.3658], ["In", 0.7377, 0.99, 0.3614], ["In", 0.492, 0.739, 0.3651], ["In", 0.7618, 0.5167, 0.3613], ["Sb", 0.125, 0.125, 0.3187], ["Sb", 0.375, 0.375, 0.3187], ["Sb", 0.125, 0.625, 0.3187], ["Sb", 0.375, 0.875, 0.3187], ["Sb", 0.625, 0.125, 0.3187], ["Sb", 0.875, 0.375, 0.3187], ["Sb", 0.625, 0.625, 0.3187], ["Sb", 0.875, 0.875, 0.3187], ["In", 0.0, 0.0, 0.2732], ["In", 0.25, 0.25, 0.2732], ["In", 0.0, 0.5, 0.2732], ["In", 0.25, 0.75, 0.2732], ["In", 0.5, 0.0, 0.2732], ["In", 0.75, 0.25, 0.2732], ["In", 0.5, 0.5, 0.2732], ["In", 0.75, 0.75, 0.2732], ["Sb", 0.125, 0.375, 0.2277], ["Sb", 0.375, 0.125, 0.2277], ["Sb", 0.125, 0.875, 0.2277], ["Sb", 0.375, 0.625, 0.2277], ["Sb", 0.625, 0.375, 0.2277], ["Sb", 0.875, 0.125, 0.2277], ["Sb", 0.625, 0.875, 0.2277], ["Sb", 0.875, 0.625, 0.2277], ["In", 0.0, 0.25, 0.1821], ["In", 0.25, 0.0, 0.1821], ["In", 0.0, 0.75, 0.1821], ["In", 0.25, 0.5, 0.1821], ["In", 0.5, 0.25, 0.1821], ["In", 0.75, 0.0, 0.1821], ["In", 0.5, 0.75, 0.1821], ["In", 0.75, 0.5, 0.1821], ["Sb", 0.125, 0.125, 0.1366], ["Sb", 0.375, 0.375, 0.1366], ["Sb", 0.125, 0.625, 0.1366], ["Sb", 0.375, 0.875, 0.1366], ["Sb", 0.625, 0.125, 0.1366], ["Sb", 0.875, 0.375, 0.1366], ["Sb", 0.625, 0.625, 0.1366], ["Sb", 0.875, 0.875, 0.1366], ["In", 0.9922, 0.0028, 0.0916], ["In", 0.2538, 0.2491, 0.0922], ["In", 0.9996, 0.4961, 0.0923], ["In", 0.2604, 0.7405, 0.0921], ["In", 0.5128, 0.9843, 0.0905], ["In", 0.746, 0.2532, 0.0907], ["In", 0.4994, 0.4991, 0.0896], ["In", 0.7497, 0.7525, 0.0914], ["Sb", 0.1205, 0.3675, 0.0469], ["Sb", 0.385, 0.1255, 0.048], ["Sb", 0.1168, 0.8584, 0.0529], ["Sb", 0.3775, 0.6207, 0.0417], ["Sb", 0.6286, 0.3789, 0.0411], ["Sb", 0.8636, 0.1233, 0.0456], ["Sb", 0.6546, 0.8873, 0.0427], ["Sb", 0.8708, 0.6148, 0.0467], ["In", 0.9994, 0.2396, 0.0023], ["In", 0.2152, 0.0239, 0.0214], ["In", 0.0234, 0.7137, 0.0052], ["In", 0.2358, 0.4937, 0.002], ["In", 0.5245, 0.2293, 0.0], ["In", 0.7796, 0.0384, 0.9797], ["In", 0.5386, 0.7356, 0.0075], ["In", 0.7363, 0.522, 0.9942], ["O", 0.9587, 0.8908, 0.6204], ["Si", 0.1513, 0.1442, 0.6098], ["O", 0.5041, 0.1379, 0.8577], ["O", 0.4311, 0.82, 0.4838], ["Si", 0.9432, 0.2789, 0.6812], ["Si", 0.7824, 0.4464, 0.5684], ["O", 0.9638, 0.6514, 0.7738], ["O", 0.5293, 0.8362, 0.9655], ["O", 0.2239, 0.7999, 0.7219], ["O", 0.6432, 0.122, 0.9759], ["O", 0.0745, 0.5013, 0.7319], ["O", 0.6861, 0.087, 0.8339], ["O", 0.9051, 0.8355, 0.9006], ["Si", 0.061, 0.5772, 0.7684], ["O", 0.1863, 0.4112, 0.6787], ["O", 0.776, 0.6111, 0.7741], ["O", 0.3686, 0.9533, 0.9515], ["O", 0.5597, 0.8311, 0.6143], ["O", 0.116, 0.7008, 0.9146], ["O", 0.1986, 0.705, 0.8487], ["O", 0.8753, 0.6159, 0.7131], ["O", 0.8344, 0.3087, 0.8262], ["O", 0.2272, 0.5992, 0.6969], ["O", 0.8023, 0.0958, 0.5065], ["O", 0.7379, 0.6272, 0.893], ["O", 0.4907, 0.2237, 0.7144], ["O", 0.4492, 0.8496, 0.8989], ["O", 0.2908, 0.1045, 0.5389], ["O", 0.6199, 0.1337, 0.7679], ["O", 0.2947, 0.9419, 0.7666], ["O", 0.9575, 0.342, 0.6426], ["Si", 0.6568, 0.7565, 0.608], ["O", 0.853, 0.3437, 0.7028], ["Si", 0.1706, 0.2883, 0.6789], ["O", 0.3562, 0.2571, 0.8421], ["O", 0.9991, 0.0788, 0.4866], ["Si", 0.2341, 0.8365, 0.7653], ["Si", 0.1896, 0.4892, 0.7133], ["Si", 0.9433, 0.1185, 0.7818], ["Si", 0.956, 0.8774, 0.5136], ["O", 0.6419, 0.186, 0.4918], ["Si", 0.4921, 0.7448, 0.8814], ["O", 0.4041, 0.9279, 0.5455], ["O", 0.8292, 0.796, 0.7477], ["O", 0.5955, 0.6033, 0.9759], ["Si", 0.9436, 0.272, 0.842], ["Si", 0.3253, 0.3762, 0.8434], ["O", 0.7503, 0.551, 0.5479], ["O", 0.3676, 0.9102, 0.6222], ["O", 0.634, 0.9824, 0.5073], ["Si", 0.6296, 0.3426, 0.6176], ["O", 0.6607, 0.4326, 0.7098], ["O", 0.0337, 0.3754, 0.5289], ["Si", 0.5603, 0.5003, 0.7207], ["Si", 0.732, 0.5088, 0.9067], ["Si", 0.3926, 0.1396, 0.8395], ["Si", 0.071, 0.4742, 0.552], ["O", 0.5005, 0.6566, 0.9125], ["O", 0.1879, 0.4894, 0.54], ["Si", 0.0566, 0.9268, 0.8125], ["Si", 0.8585, 0.675, 0.7521], ["O", 0.7971, 0.4916, 0.9438], ["O", 0.9771, 0.1201, 0.7387], ["Si", 0.2435, 0.9684, 0.8597], ["O", 0.9215, 0.9717, 0.5406], ["O", 0.9931, 0.2056, 0.808], ["Si", 0.7303, 0.3389, 0.6945], ["O", 0.4227, 0.0521, 0.4892], ["Si", 0.3038, 0.7566, 0.8331], ["O", 0.0777, 0.0928, 0.9968], ["O", 0.842, 0.3732, 0.5402], ["O", 0.6943, 0.439, 0.8017], ["O", 0.3803, 0.4323, 0.8076], ["Si", 0.4902, 0.9231, 0.6313], ["O", 0.539, 0.0315, 0.6175], ["O", 0.0535, 0.094, 0.9228], ["O", 0.9257, 0.7416, 0.9639], ["Si", 0.623, 0.1685, 0.8589], ["O", 0.6905, 0.6778, 0.4946], ["O", 0.6493, 0.6199, 0.8267], ["O", 0.4596, 0.5997, 0.6086], ["Si", 0.3685, 0.4057, 0.7635], ["O", 0.3484, 0.4333, 0.8831], ["O", 0.261, 0.7843, 0.9531], ["O", 0.6916, 0.2367, 0.714], ["O", 0.3209, 0.4136, 0.4875], ["Si", 0.449, 0.6036, 0.5634], ["Si", 0.2517, 0.9468, 0.6135], ["O", 0.1606, 0.2372, 0.6387], ["O", 0.8534, 0.4756, 0.6035], ["O", 0.3552, 0.2829, 0.7609], ["O", 0.9795, 0.8549, 0.8345], ["O", 0.266, 0.4554, 0.7462], ["Si", 0.3993, 0.0507, 0.5326], ["O", 0.311, 0.0707, 0.8625], ["O", 0.4041, 0.086, 0.799], ["O", 0.2171, 0.9223, 0.9001], ["O", 0.7913, 0.8959, 0.9585], ["O", 0.6124, 0.4867, 0.9163], ["O", 0.4741, 0.119, 0.5582], ["O", 0.0538, 0.0696, 0.6171], ["O", 0.1843, 0.2291, 0.4971], ["O", 0.6851, 0.3788, 0.5799], ["O", 0.7132, 0.3267, 0.6501], ["O", 0.2114, 0.9045, 0.5732], ["Si", 0.5808, 0.1244, 0.9359], ["Si", 0.5621, 0.9488, 0.7113], ["O", 0.1071, 0.7359, 0.5603], ["O", 0.497, 0.9108, 0.676], ["O", 0.607, 0.7688, 0.867], ["Si", 0.7132, 0.0771, 0.7903], ["O", 0.1366, 0.9876, 0.8389], ["O", 0.8209, 0.1322, 0.7826], ["O", 0.9759, 0.5462, 0.6553], ["O", 0.988, 0.2726, 0.9478], ["Si", 0.6761, 0.557, 0.7896], ["O", 0.3068, 0.8783, 0.8404], ["O", 0.6398, 0.6468, 0.63], ["Si", 0.1058, 0.655, 0.873], ["O", 0.9337, 0.205, 0.8792], ["O", 0.9007, 0.1614, 0.6764], ["O", 0.5272, 0.5647, 0.6834], ["O", 0.9022, 0.8793, 0.4726], ["Si", 0.1663, 0.6925, 0.7164], ["Si", 0.067, 0.0233, 0.9587], ["O", 0.9894, 0.6787, 0.8612], ["O", 0.6547, 0.1607, 0.9022], ["O", 0.2942, 0.3157, 0.5503], ["O", 0.2572, 0.4185, 0.9526], ["Si", 0.0441, 0.9632, 0.6403], ["O", 0.6676, 0.7335, 0.5642], ["Si", 0.3686, 0.2133, 0.7242], ["O", 0.2042, 0.3815, 0.8364], ["O", 0.1427, 0.1947, 0.5694], ["Si", 0.9171, 0.78, 0.8611], ["Si", 0.9272, 0.0631, 0.7032], ["O", 0.2612, 0.8004, 0.5154], ["O", 0.5471, 0.0087, 0.9263], ["O", 0.0756, 0.5097, 0.8046], ["O", 0.7592, 0.4351, 0.8724], ["O", 0.4113, 0.7186, 0.5512], ["Si", 0.9917, 0.6908, 0.5561], ["Si", 0.3887, 0.017, 0.7622], ["O", 0.0589, 0.273, 0.699], ["O", 0.7643, 0.8134, 0.6177], ["Si", 0.4796, 0.9109, 0.9366], ["Si", 0.7679, 0.9026, 0.7396], ["Si", 0.5977, 0.166, 0.7248], ["Si", 0.6787, 0.0919, 0.5184], ["O", 0.5626, 0.4422, 0.6294], ["Si", 0.1023, 0.4473, 0.8417], ["O", 0.0815, 0.8825, 0.5131], ["O", 0.1221, 0.861, 0.7827], ["O", 0.155, 0.6301, 0.9814], ["O", 0.9802, 0.0077, 0.7945], ["O", 0.9066, 0.2973, 0.4794], ["Si", 0.8853, 0.7908, 0.6222], ["O", 0.3522, 0.0935, 0.7298], ["O", 0.49, 0.9556, 0.7482], ["Si", 0.7309, 0.3677, 0.8364], ["O", 0.9397, 0.1927, 0.5422], ["Si", 0.9544, 0.1759, 0.9225], ["O", 0.277, 0.2451, 0.6962], ["Si", 0.8987, 0.8495, 0.9454], ["O", 0.9883, 0.9303, 0.9602], ["O", 0.4378, 0.494, 0.9472], ["O", 0.4899, 0.2033, 0.9457], ["O", 0.662, 0.8768, 0.7175], ["O", 0.8614, 0.1168, 0.9411], ["O", 0.6682, 0.111, 0.5635], ["O", 0.9279, 0.7624, 0.5273], ["Si", 0.5369, 0.5627, 0.938], ["Si", 0.702, 0.6938, 0.8574], ["O", 0.6028, 0.062, 0.701], ["O", 0.2856, 0.5989, 0.9238], ["O", 0.0548, 0.4589, 0.5961], ["Si", 0.2061, 0.676, 0.9433], ["O", 0.1811, 0.9691, 0.9651], ["Si", 0.2617, 0.9025, 0.9404], ["O", 0.5697, 0.2353, 0.6097], ["Si", 0.9599, 0.4557, 0.6252], ["Si", 0.1635, 0.8332, 0.5416], ["O", 0.9287, 0.7032, 0.594], ["O", 0.463, 0.4371, 0.7366], ["Si", 0.2946, 0.4291, 0.5314], ["Si", 0.9543, 0.6455, 0.6806], ["O", 0.73, 0.9589, 0.7777], ["Si", 0.229, 0.212, 0.5377], ["O", 0.4077, 0.7092, 0.8506], ["O", 0.0089, 0.9907, 0.682], ["O", 0.8947, 0.7386, 0.6618], ["O", 0.8043, 0.7536, 0.8441], ["Si", 0.3296, 0.4805, 0.9248], ["Si", 0.921, 0.085, 0.5202], ["Si", 0.3847, 0.8179, 0.526], ["O", 0.5561, 0.5852, 0.5414], ["O", 0.1583, 0.9112, 0.6412], ["O", 0.7585, 0.3625, 0.4338], ["O", 0.378, 0.5098, 0.5491], ["O", 0.0114, 0.3708, 0.8513], ["O", 0.119, 0.5321, 0.8738], ["O", 0.1511, 0.6575, 0.7597], ["Si", 0.9334, 0.3056, 0.5236], ["O", 0.2515, 0.0706, 0.614], ["O", 0.5925, 0.5682, 0.7566], ["Si", 0.5481, 0.5635, 0.6384], ["O", 0.6422, 0.2841, 0.8441], ["Si", 0.669, 0.6385, 0.5357], ["Si", 0.5646, 0.1242, 0.5884], ["O", 0.0579, 0.7003, 0.6953], ["O", 0.8354, 0.9858, 0.7158], ["O", 0.0029, 0.5751, 0.541], ["O", 0.3018, 0.7527, 0.7883]]}, "definitions": "The barrier for holes is the channel's valence edge less the insulator's, and that for electrons is the insulator's conduction edge less the channel's. By our own rule, the glass's valence edge passes over one filled level for every 20 anions, which in oxides usually puts it 0.2 to 0.7 eV under the highest, and with nitrogen can put it further. Its conduction edge passes over up to as many empty levels that are spread over fewer than ten atoms.", "notes_on_the_results": {"caveats": ["The channel has next to no gap in this calculation, and any that the real one has would lower the barrier for electrons."]}, "run_times": ["r²SCAN and HSE06 on the channel's crystal in our DFT code (8 atoms): 59 s on 16 vCPUs (AMD EPYC).", "melt, quench and vibrations of the glass with PET-MAD, 6 runs (117 atoms): 2,438 to 2,602 s each on 4 vCPUs (AMD EPYC).", "r²SCAN relaxation of the glass in our DFT code, 6 runs (117 atoms): 114 to 294 s each on 16 vCPUs (AMD EPYC, Intel Xeon).", "levels of the glass in our DFT code, once with HSE06 and twice with dielectric-dependent PBE0, 6 runs (117 atoms): 205 to 374 s each on 16 vCPUs (AMD EPYC, Intel Xeon).", "melt and quench of the insulator on the channel with PET-MAD, 10 runs (301 atoms): 887 to 1,749 s each on 16 vCPUs (AMD EPYC, Intel Xeon).", "r²SCAN relaxation of the stack in our DFT code, 10 runs (301 atoms): 329 to 1,142 s each on 16 vCPUs (AMD EPYC, Intel Xeon)."]}